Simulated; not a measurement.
{"formula": "HfRhSb", "space_group": "F-43m", "property": "surface energy and band edges", "of": {"face": "(1 0 0)", "terminations": ["Rh, with HfSb at 1.57 Å beneath it as cut", "HfSb, with Rh at 1.57 Å beneath it as cut"]}, "method": {"name": "r²SCAN on a slab, with HSE06 for the band edges that are marked so", "program": "dft", "known_error": "We haven't tested such a face's values against measurement."}, "notes": ["The surface stress is rough: in our test on one face of a metal, it went from 0.8 to 1.9 N/m with the mesh and the thickness.", "The cut breaks 10.2 Hf–Rh (2.71 Å), 10.2 Hf–Sb (3.13 Å) and 10.2 Rh–Sb (2.71 Å) bonds per nm², for the two new faces together.", "The slab's two sides differ, so its energy and stress are their means, and any pair of numbers is in the order of the terminations.", "The slab is bare and stoichiometric. A learned potential (PET-OMat) chose its cut and starting positions, from which r²SCAN relaxed it, with its middle held. A reconstruction may have been missed.", "The values leave out spin–orbit coupling.", "The remaining notes are on the crystal's structure and ground state.", "The gap in r²SCAN is typically 20 to 30% too narrow, by our tests."], "caution": "Some of these results are doubtful; see the notes after them.", "structure": {"cell": {"a": 6.265}, "sites": [["Hf", "4a", 0, 0, 0], ["Rh", "4c", 0.25, 0.25, 0.25], ["Sb", "4b", 0.5, 0.5, 0.5]], "relaxed_in": "r²SCAN", "starting_structure": "a calculated one from the Open Quantum Materials Database", "slab": {"atoms": 21, "thickness_A": 21.9, "surface_cell": {"a": 4.43, "b": 4.43, "gamma": 90.0}}}, "values": {"mean_surface_energy_J_per_m2": 1.98, "ionisation_energy_eV": null, "electron_affinity_eV": null, "mean_tensile_surface_stress_averaged_over_directions_N_per_m": 1.9, "outer_atoms_move_out_from_slab_middle_A": [{"Rh": -0.22}, {"Hf": -0.12, "Sb": 0.17}]}, "ground_state": {"method": "r²SCAN", "program": "dft", "energy_above_hull_meV_per_atom": 0, "magnetic_order": "none"}, "notes_on_the_results": {"notes": ["Once relaxed, the slab seems to have an electric field inside, which tilts its levels from one face to the other. So its levels are unreliable, and aren't given as values.", "The slab has no gap, because its faces have states of their own or charge passes between them. Moments or a larger reconstruction could open a gap and lower the energy.", "Another cut of this face gives 1.84 J/m².", "The remaining notes are on the crystal's structure and ground state.", "Learned potentials relaxed some other structures of this formula and put them higher, and DFT didn't calculate them, so one may still be lower."]}, "run_times": {"this_property": ["The learned potential PET-OMat, first guess at the structure, which DFT may not use (3 atoms): 9 s on 4 vCPUs (AMD EPYC).", "The learned potential PET-OMat, screening and relaxations of candidate slabs, 3 runs (at most 128 atoms): from 24 s (1 face) to 61 s (7 faces) on 16 vCPUs (Intel Xeon), summing to 1.9 min.", "r²SCAN relaxation in a fixed cell, 9 runs (cell with vacuum): from 16 s (12 atoms, 81 k-points, 5 steps) to 78 s (42 atoms, 36 k-points, 4 steps) on 16 vCPUs, summing to 5.5 min.", "r²SCAN relaxation in a fixed cell, 2 runs (16 k-points, cell with vacuum, 5 steps): 21 s (12 atoms) and 46 s (15 atoms) on 4 vCPUs (AMD EPYC).", "r²SCAN single point, 14 runs: from 8 s (3 atoms, 175 k-points) to 84 s (6 atoms, 1,701 k-points) on 4 vCPUs (AMD EPYC), summing to 8.8 min.", "r²SCAN single point, 8 runs (cell with vacuum): from 23 s (30 atoms, 35 k-points) to 1.9 min (42 atoms, 81 k-points) on 16 vCPUs (AMD EPYC), summing to 7.0 min.", "r²SCAN single point with band energies, 2 runs (cell with vacuum): 56 s (30 atoms, 35 k-points, bands at 26 k-points) and 2.2 min (42 atoms, 81 k-points, bands at 16 k-points) on 16 vCPUs (AMD EPYC).", "r²SCAN single point with band energies, 2 runs (3 atoms, bands at 1 k-point): 5 s (5×5×5 k-mesh) and 6 s (6×6×6 k-mesh) on 4 vCPUs (AMD EPYC).", "HSE06 single point with band energies (3 atoms, 6×6×6 k-mesh, bands at 1 k-point): 14 s on 16 vCPUs (AMD EPYC).", "HSE06 single point, 4 runs (cell with vacuum): from 37 s (12 atoms, 25 k-points) to 5.1 min (30 atoms, 16 k-points) on 16 vCPUs (AMD EPYC), summing to 8.1 min.", "Together these used 7.6 vCPU-hours.", "These runs were for 4 cuts of its faces together."]}}